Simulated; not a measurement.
{"formula": "Ba3IrO6", "space_group": "Fm-3m", "property": "magnetocrystalline anisotropy and orbital moments", "method": {"name": "r²SCAN with spin–orbit coupling, in the projected form, by second variation", "program": "dft", "known_error": "Our tests hardly cover such a crystal, and so don't give its error. r²SCAN has no unique form for spins that can tilt. On 60 random magnets with small cells, in the DFT code but with older PAW data and coarser k-meshes, the spin–orbit part in its multicollinear form, which we trust less, differed from the projected form's by a median of 21%, and had the other sign for 6. In the projected form, second variation came within 10% of self-consistent runs for 56 of the 58 of those that had both."}, "notes": ["These values belong to the calculated collinear order, which may well not be the real one, and another order would have others.", "With so heavy an element, second variation can be a third off a self-consistent result.", "With 4d and 5d ions we have set three insulators against measurements, whose sizes are uncertain by a factor of two or three. For SrRu₂O₆ and NaOsO₃ r²SCAN gave the measured easy axis, but a smaller size, by up to about five times, or fifteen with canting left out. For (NH₄)₂ReF₆, with rubidium standing in for its ammonium, it gave about twice the size that a powder's susceptibility suggests, and the other sign.", "The anisotropy is for 0 K, and includes the dipolar energy. We haven't tested the orbital moments against measurements.", "The remaining notes are on the crystal's structure and ground state.", "The magnetic orders were compared without spin–orbit coupling, which is strong on Ir, and can change which is lowest.", "r²SCAN can choose the wrong magnetic order, or give one to a crystal that really has none."], "caution": "The crystal's structure or ground state is in some doubt; see the notes after the results.", "structure": {"cell": {"a": 8.804}, "sites": [["Ba", "4a", 0, 0, 0], ["Ba", "8c", 0.25, 0.25, 0.25], ["Ir", "4b", 0.5, 0.5, 0.5], ["O", "24e", 0.282, 0, 0]], "relaxed_in": "r²SCAN", "starting_structure": "a calculated one from the Open Quantum Materials Database"}, "values": {"anisotropy_constant_MJ_per_m3": 1.54, "anisotropy_energy_meV_per_magnetic_atom": 1.6, "easy_axis": "c", "direction_is_clear_of_the_known_error": null, "orbital_moments_μB": {"spins along c": {"Ir": -0.019, "O": 0.011}, "spins along [110]": {"Ir": -0.02, "O": 0.011}}}, "ground_state": {"method": "r²SCAN", "program": "dft", "energy_above_hull_meV_per_atom": 47, "magnetic_order": "antiferromagnetic"}, "notes_on_the_results": {"notes": ["In the calculated order, spins are opposed in 2/3 of the Ir–Ir pairs at 6.23 Å and in none at 8.80 Å. The real crystal's pattern can be another.", "These values may be far off, even in sign, since it is an insulator whose Ir has a d orbital of the minority spin that is 51% full.", "Spin–orbit coupling is added to the collinear state by second variation. In r²SCAN the spin moments within atomic spheres are Ir ±1.19, O ±0.15 μB. Without spin–orbit coupling, and on a rough k-mesh, the gap is about 0.7 eV.", "The easy axis comes out as c. Spins at right angles to it, along [110], cost 1.64 meV per magnetic atom more, so K = 1.54 MJ/m³, to within about 0.03 from the k-points and their smearing. The order has less symmetry than the crystal, and this is for the domain whose spins are reversed by the shortest step along [011] and kept by that along [110].", "In meV per magnetic atom, the energy along [110] less that along c is made of +1.64 from spin–orbit coupling in second variation and −0.01 from the dipolar fields between the atoms (without a sample's shape). Half the change in each element's spin–orbit energy is Ba −0.19, Ir +1.59, O +0.01. That splits what two elements cause together equally between them, and would add up to the first part if second order were exact.", "Orbital moments are means over a site's atoms, projected on orthogonalised (Löwdin) atomic orbitals, in second variation, and positive where parallel to the atom's spin.", "The dipolar part is summed over the spin density of the run without spin–orbit coupling. It leaves out each atom's field on itself, taking an atom to be all the points that lie nearest to it.", "In its projected form, r²SCAN sees the spin density only along the direction that is being tested, so a tilt of the spins away from that direction has no exchange field.", "The finest k-mesh has 600 points, with a smearing of 0.05 eV. The directions are compared by their free energies at that smearing. The PAW data and the cutoff, of 627 eV, are the defaults of the DFT code.", "The remaining notes are on the crystal's structure and ground state.", "The crystal lies 47 meV per atom above another structure of this formula, one from OQMD in space group C2/m.", "Without a U, the gap in r²SCAN of a compound with moments on an open d shell can be several times too narrow."]}, "run_times": {"this_property": ["r²SCAN single point (20 atoms, 75 k-points, spin-polarised): 53 s on 4 vCPUs (Intel Xeon).", "NumPy and SciPy, dipolar sum over the spin density: 36 s on 4 vCPUs (Intel Xeon).", "r²SCAN single point with force-theorem magnetic anisotropy, continued from the converged state (20 atoms, 75 k-points, 600-point k-mesh for the non-self-consistent bands, spin-polarised): 12 min on 4 vCPUs (Intel Xeon).", "Together these used 53 vCPU-minutes."]}}